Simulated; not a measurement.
{"formula": "Ni3In", "space_group": "Pmmn", "property": "plasma frequency and Fermi velocity", "method": {"name": "r²SCAN", "program": "The DFT code and BoltzTraP2 26.3.1", "known_error": "In our tests on 28 metals, its plasma frequencies missed the measured ones by 13% in the median and were mostly too high, most of all in the magnets Fe and FeSn, at 1.7 and 2.6 times the measured."}, "notes": ["BoltzTraP2 interpolated the bands from 1143 irreducible k-points. The sums over the Fermi surface are at 300 K, without spin–orbit coupling. The plasma frequency is Drude's, unscreened. All electrons are taken to have one mean free path λ, which isn't calculated. Correlations that make electrons heavier are left out.", "These are the figures of the magnetic order that is given, and can change much with that order."], "caution": "The crystal's structure or ground state is in some doubt; see the notes after the results.", "values": {"plasma_frequency_eV": 2.95, "rms_fermi_velocity_1e5_m_per_s": 2.17, "resistivity_times_mean_free_path_1e-16_ohm_m2": 13.7, "lowest_plasma_frequency_eV": 2.62, "highest_plasma_frequency_eV": 3.23, "resistivity_times_mean_free_path_along_best_axis_1e-16_ohm_m2": 12.4, "resistivity_times_mean_free_path_along_worst_axis_1e-16_ohm_m2": 16.4}, "structure": {"origin_choice": 2, "cell": {"a": 4.202, "b": 5.271, "c": 4.573}, "sites": [["Ni", "2a", 0.25, 0.25, 0.2055], ["Ni", "4e", 0.25, 0.5068, 0.6566], ["In", "2b", 0.25, 0.75, 0.156]], "relaxed_in": "r²SCAN", "starting_structure": "a calculated one from the Alexandria database"}, "ground_state": {"method": "r²SCAN", "program": "dft", "energy_above_hull_meV_per_atom": 70, "magnetic_order": "antiferromagnetic"}, "notes_on_the_results": {"notes": ["The plasma frequency is 3.23 eV along c, 2.98 along a and 2.62 along b, with a root mean square of 2.95. On their own k-mesh, these sums have 0.90 states per eV and atom at the Fermi level.", "The resistivity times λ is 12.4 × 10⁻¹⁶ Ω m² along c, 12.9 along a and 16.4 along b, with a harmonic mean of 13.7.", "The remaining notes are on the crystal's structure and ground state.", "Another structure of this formula, one from the Materials Project in space group P6_3/mmc, lies 19 meV per atom below the crystal.", "DFT often gives a metal weak moments that the real one lacks, so this one's may not be real."]}, "run_times": {"this_property": ["r²SCAN single point with band energies, 11 runs (16 atoms, 432 k-points, spin-polarised): from 52 s (bands at 75 k-points) to 2.9 min (bands at 320 k-points) on 16 vCPUs, summing to 17 min.", "BoltzTraP2, band interpolation and Boltzmann transport, 4 runs (16 atoms, 28 bands): from 8 s (75 irreducible k-points) to 22 s (1,143 irreducible k-points) on 4 vCPUs (AMD EPYC), summing to 52 s.", "Together these used 4.7 vCPU-hours."]}}